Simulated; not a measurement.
{"formula": "Ca2IrPd3Sb4", "space_group": "P-4m2", "property": "optical response and colour of a metal", "method": {"name": "r²SCAN", "program": "dft", "known_error": "In our tests on 21 metals, its reflectance near 633 nm missed the measured one by 4 percentage points in the median, but by 19 to 28 in copper, TiN and AuAl₂, and in an earlier test by 38 in VN."}, "notes": ["The spectrum is that of independent particles, without local fields or spin–orbit coupling. The free electrons' damping isn't calculated, but taken as 0.1 eV. The transitions between bands are smeared by 0.1 eV, and their lifetimes, which would smooth peaks and dips, are left out.", "A reflectance is a flat surface's at normal incidence, and the colour is that of its mirror reflection in daylight. They and ε are means over polarisations. The film is free-standing and has that mean ε, and the sunlight is AM1.5G. The sphere is far smaller than the wavelength, and a value for a range is a mean over photon energy. The dip is the lowest clear local minimum from 390 to 750 nm, and its place is only rough.", "The lowest plasmon is taken as the first energy at which ε₁ rises through zero with an ε₂ under 2, or under 5 if that zero is sharp. The strongest peak of energy loss can lie far higher. Over 8 eV ε₁ often grazes zero, so the plasmon can be many eV wide, and another zero could have counted. Its energy hasn't been tested against measurement."], "values": {"unscreened_plasma_energy_of_free_electrons_eV": 3.94, "least_unscreened_plasma_energy_over_polarisations_eV": 2.93, "polarisation_of_plasmon_and_onset": "across c", "lowest_plasmon_eV": 13.79, "interband_onset_eV": null, "reflectance_percent": {"450 nm": 35, "550 nm": 41, "633 nm": 60, "650 nm": 62}, "permittivity_at_633_nm": {"ε1": -6.3, "ε2": 8.6}, "dip_in_reflectance": {"wavelength_nm": 500, "reflectance_percent": 33}, "interband_ε2": {"0.5 eV": 78, "0.75 eV": 53, "1 eV": 29, "1.25 eV": 21, "1.5 eV": 14, "2 eV": 7.7, "3 eV": 8.3, "5 eV": 7.9}, "plasmonic_quality_−ε1/ε2_at_633_nm": 0.73, "colour_CIELAB": {"L*": 72, "a*": 12, "b*": 11, "C*": 16}, "sunlight_absorbed_by_an_opaque_piece_percent": 41, "daylight_through_a_10_nm_film_percent": 50, "width_of_hyperbolic_range_eV": 0.0, "absorption_of_a_small_sphere_in_water_um2_per_um3": {"400 to 700 nm": 26, "700 to 1350 nm": 5.9}, "mean_interband_ε2_from_800_to_2500_nm": 36}, "structure": {"cell": {"a": 4.526, "c": 10.902}, "sites": [["Ca", "2g", 0, 0.5, 0.2355], ["Ir", "1a", 0, 0, 0], ["Pd", "1b", 0.5, 0.5, 0], ["Pd", "2g", 0, 0.5, 0.6365], ["Sb", "1c", 0.5, 0.5, 0.5], ["Sb", "1d", 0, 0, 0.5], ["Sb", "2g", 0, 0.5, 0.8729]], "relaxed_in": "r²SCAN", "starting_structure": "a calculated one from the Alexandria database"}, "ground_state": {"method": "r²SCAN", "program": "dft", "energy_above_hull_meV_per_atom": 109, "magnetic_order": "none"}, "notes_on_the_results": {"notes": ["The free electrons' plasma energy is 3.94 eV (4.4 across c and 2.9 along c). The plasmon is given for light polarised across c, where the crystal conducts best. That polarisation's ε₁ first rises through zero at 2.38 eV, but with an ε₂ of 6.2 that is too damped to count as a plasmon. The lowest zero that is sharp, or has little loss, is the plasmon at 13.79 eV.", "Up to 8 eV, the mean ε₂ of the transitions between bands has a local peak of 8.6 at 3.6 eV. For light polarised across c, the ε₂ of the transitions between bands is already over 1 at 0.3 eV, the lowest energy that is looked at, so no onset is given. A clear window, in which it stays under 1 just above the plasmon, is looked for only where the plasmon lies under 5 eV.", "Between 0.5 and 5 eV, a small sphere of it in water absorbs with its most prominent peak at 2.23 eV, where its cross-section for each volume is 33 μm² per μm³ and ε is −2.1 + 6.3i for the polarisation that absorbs most. By 5 eV that cross-section has risen further, to 55. The sphere's plasmon needs ε₁ near −3.5 and a small ε₂.", "From 6.37 eV to 6.98 eV, ε₁ is negative for one polarisation and positive for another, and that is the widest of several such stretches. But to count as hyperbolic it has to be larger in size than ε₂ in both, and no such range is 0.05 eV wide. Within that stretch it comes nearest at 6.81 eV, where ε is −0.52 + 5.8i across c and 0.51 + 6.0i along c."]}, "run_times": {"this_property": ["r²SCAN single point with independent-particle optics (10 atoms, 256 k-points, 128-point k-mesh for the optics, 172 bands, k·p interpolation between the k-points): 3.3 min on 4 vCPUs (Intel Xeon)."]}}